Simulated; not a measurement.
{"formula": "Pb4V2O4(Se2O5)(SeO3)4", "space_group": "Fdd2", "property": "the gap in a hybrid made for molecules, with unscreened exchange at long range", "method": {"name": "a long-range corrected hybrid, starting from the crystal as relaxed in r²SCAN", "program": "dft", "settings": {"hybrid": "CAM-B3LYP"}, "run_in": "CAM-B3LYP", "as_run": ["The DFT code calculated the crystal as relaxed in r²SCAN, with no atom moved, in CAM-B3LYP, which has 19% exact exchange at short range and 65% at long range, with parameters fitted to molecules."], "in_general": "CAM-B3LYP (Yanai et al., 2004) and LC-ωPBE (Vydrov and Scuseria, 2006) lack a crystal's screening. Spin–orbit coupling and zero-point motion are left out. Allowing for those, in our tests CAM-B3LYP's gaps were 1 to 3 eV too wide in semiconductors and main-group oxides, and LC-ωPBE's 4 to 5, reaching 5 and 7 with partly filled d shells. CAM-B3LYP was within about 1 eV in alkali halides and alkaline-earth fluorides. The DFT code gives the levels and the moments. Our own scripts find the band edges, taking levels between the k-mesh's points from a like hybrid of shorter range.", "caveats": ["Spin–orbit coupling, which is left out, may narrow this gap. In our tests on 186 insulators with lead, pooled over methods from PBE and r²SCAN to hybrids and G₀W₀, it took 0.3 eV off the gap in the median, and up to 1.4."]}, "notes": ["The DFT code calculated the crystal as relaxed in r²SCAN, with no atom moved, in CAM-B3LYP, which has 19% exact exchange at short range and 65% at long range, with parameters fitted to molecules."], "structure": {"cell": {"a": 12.318, "b": 25.007, "c": 13.1}, "sites": [["Pb", "16b", 0.1047, 0.2106, 0], ["Pb", "16b", 0.1172, 0.1306, 0.7175], ["V", "16b", 0.11, 0.1324, 0.2564], ["Se", "16b", 0.0972, 0.0599, 0.9587], ["Se", "16b", 0.1075, 0.4495, 0.7252], ["Se", "16b", 0.1188, 0.0292, 0.5074], ["O", "8a", 0, 0, 0.4443], ["O", "16b", 0.0146, 0.4268, 0.5337], ["O", "16b", 0.0281, 0.404, 0.7908], ["O", "16b", 0.0458, 0.208, 0.5627], ["O", "16b", 0.046, 0.0582, 0.8387], ["O", "16b", 0.0598, 0.0564, 0.6112], ["O", "16b", 0.0636, 0.1671, 0.1602], ["O", "16b", 0.0692, 0.2251, 0.8038], ["O", "16b", 0.0723, 0.1563, 0.3949], ["O", "16b", 0.0737, 0.3296, 0.4644], ["O", "16b", 0.0858, 0.3698, 0.205]], "relaxed_in": "r²SCAN", "starting_structure": "a measured one from the Crystallography Open Database"}, "values": {"band_gap_by_CAM-B3LYP_in_eV": 6.63}, "notes_on_the_results": {"notes": ["Band gap (CAM-B3LYP): 6.63 eV, indirect, from Γ to a point near k = (0.6, 0, 0). The least direct gap is 6.65 eV, at Γ. Spin–orbit coupling, which is left out, may narrow this gap. In our tests on 186 insulators with lead, pooled over methods from PBE and r²SCAN to hybrids and G₀W₀, it took 0.3 eV off the gap in the median, and up to 1.4. r²SCAN's own gap is 2.55 eV, and its least direct gap is 2.56 eV. Here k is in the reciprocal axes of the conventional cell."]}, "run_times": {"this_calculation": ["CAM-B3LYP single point (66 atoms, 9 k-points): 3.9 min on 32 vCPUs (AMD EPYC).", "The DFT code, double-range-separated hybrid single point with band energies (66 atoms, 9 k-points, bands at 2 k-points): 9.7 min on 32 vCPUs (AMD EPYC).", "Together these used 7.2 vCPU-hours."]}}